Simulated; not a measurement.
{"film": "amorphous In–Ga–Zn oxide (In:Ga:Zn = 1:1:4)", "atoms_in_a_cell": {"In": 12, "Ga": 12, "Zn": 48, "O": 84}, "method": "Plane-wave PAW calculations in our DFT code, on periodic amorphous cells of about 72 metal atoms, which a learned potential quenched and r²SCAN relaxed. The other methods are single points there, and the nuclei are at rest. DD-PBE0 has 1/ε∞ of exact exchange, and HISS is a double range-separated hybrid. DD-RSH-CAM has Thomas and Fermi's range here, counting the d shells, which isn't fitted to ε(q) as the published method's is. In the gaps that share is 0.272 and that range 1.29 Å⁻¹, while for ε∞ DD-PBE0's share is 1.11 over r²SCAN's ε∞ of the cell. The structures are from the one k-point (¼, ¼, ¼), and the levels and masses from a 2×2×2 mesh that includes Γ. Permittivities are by perturbation theory, with the field on a shifted 2×2×2 mesh. The middle of the smooth cutoff is at 540 eV, or 510 in the hybrids and 570 in TASK, and the ageing's trials were at 330.", "film's_making": "The film is modelled by 6 cubic, periodic and stoichiometric cells of 156 atoms, with no surface and no hydrogen of their own. A learned potential cooled each from a melt, at 10 K/ps from 1,900 to 700 K, at no pressure. 2 more of this film's cells were dropped for beginning to crystallise. r²SCAN relaxed the cells to zero pressure, though a cube keeps a shear stress of about 1 GPa, and aged them: it put a vacancy (neutral, and +2) or a proton at each O, or a hydride beside each metal atom, relaxed, undid that and relaxed again, and kept any form that was over 0.04 eV lower with no O–O or metal–metal bond. A wider search can still find lower ones. A sputtered or ALD film isn't made so, and its structure may differ.", "definitions": "The gap is from the highest filled level to the lowest empty one. The former is a localised tail state, so it isn't a Tauc gap. An edge's zero is the electrostatic potential within 0.5 Å of the O nuclei, less the free atom's, as a mean. It depends on the PAW datasets, so only changes between films in one method mean anything. Those aren't band offsets, since the zero moves with O's neighbours, as a core level does. The mass is the mean of three at the conduction band's minimum, with no carriers. The ions' part is harmonic and at fixed strain, and one soft mode can raise it greatly, so a film's is its cells' median. A metal atom is bonded to each O within 2.65 Å for In, 2.4 for Ga and 2.5 for Zn. The number of atoms that a state is spread over is the inverse of the sum of their shares' squares. Bragg strength is the mean of the three largest |⟨exp(ik·r)⟩|², and crystal-like atoms are counted by Steinhardt's q₆, each for the more ordered of the cations and the anions. A cell that passed 0.35 or 25% was dropped.", "known_errors": "In one cell of InGaZnO₄, Γ alone gave gaps within 0.05 eV (1.1%) of this mesh's in r²SCAN, TASK, HSE06, PBE0, DD-RSH-CAM and G₀W₀, and finer meshes raised r²SCAN's ε∞ by 0.4%. G₀W₀'s gap there, at Γ, was 21% wider from HSE06 than from r²SCAN. Before any ageing, eight cells of InGaZnO₄ that were three times as large had mean gaps at Γ 11 ± 4% narrower in r²SCAN and 7 ± 2% in HSE06 than eight of this size (with standard errors). So the gap isn't converged in size, probably since a larger cell holds a deeper tail state. In r²SCAN those cells were 1.3 ± 0.8% denser, and their mean bonds 0.1 to 0.2% longer. For ten cells drawn at random across the films, r²SCAN in VASP (at 600 eV, with its own PAW datasets) gave gaps at Γ 1.2 to 2.7% narrower than our DFT code's, and pressures of 0.8 to 1.1 GPa, which our DFT code's stiffnesses turn into 0.8 to 1.2% more volume. With harder datasets, at 750 eV and Γ alone, one of them had −0.6 GPa.", "lab_check": "Against measured films, r²SCAN's densities of InGaZnO₄, In₂O₃ and Ga₂O₃ were 2.3% off and the peaks of six bond lengths 0.9% (root mean squares), within our bars of 5 and 2%. Ten measured gaps, of eight compositions from In:Ga:Zn 1:0:1 to Ga₂O₃, were compared with the nearest of ours. On average HSE06's were 21% too narrow, which misses our bar of 15%, r²SCAN's 56%, TASK's 25% and those of G₀W₀ on r²SCAN 6%, while HISS's were 8% too wide, DD-PBE0's 9% and DD-RSH-CAM's 34%. A measured gap is an extrapolated onset, which leaves out the tail states that set these. HSE06's changes with composition were off by 18% of the measured changes (0.14 eV), within our bar of 50%. With no bar set, for InGaZnO₄ and Ga₂O₃ the root of DD-PBE0's ε∞ was 3 to 5% under the refractive index at 620 to 980 nm, and that ε∞ with the ions' part was 1 and 10% over the static permittivity. The masses and edges weren't checked.", "network_in_r²SCAN": {"percent_of_atoms_by_their_number_of_bonds": {"In": {"4": 4, "5": 58, "6": 38}, "Ga": {"4": 90, "5": 10}, "Zn": {"3": 1, "4": 85, "5": 14, "6": 0}, "O": {"3": 29, "4": 71}}, "bonds'_quartiles_Å": {"In–O": [2.108, 2.156, 2.216], "Ga–O": [1.832, 1.855, 1.876], "Zn–O": [1.948, 1.989, 2.041]}, "percent_of_linked_polyhedra_that_share": {"a corner": 86, "an edge": 14, "a face": 0}, "radius_of_a_cell's_widest_void_to_the_nuclei_Å": 2.6, "Bragg_strength": 0.22, "percent_of_crystal-like_atoms": 4, "mean_Bader_charges_e": {"In": 1.92, "Ga": 1.92, "Zn": 1.3, "O": -1.29}}, "edge_states_in_HSE06": {"highest_filled": {"atoms_that_it_is_spread_over": 14, "percent_on": {"In": 1, "Ga": 1, "Zn": 19, "O": 80}}, "lowest_empty": {"atoms_that_it_is_spread_over": 138, "percent_on": {"In": 13, "Ga": 6, "Zn": 33, "O": 47}}}, "warnings_on_these_values": ["permittivities: soft_polar_mode (in 5 of 6 cells)"], "values": {"gap, in eV": {"mean": {"r²SCAN": 1.21, "TASK": 2.15, "HSE06": 2.37, "HISS": 3.27, "DD-PBE0": 3.28, "DD-RSH-CAM": 4.14, "G₀W₀ on r²SCAN": 2.82}, "standard_deviation_over_cells": {"r²SCAN": 0.04, "TASK": 0.04, "HSE06": 0.03, "HISS": 0.04, "DD-PBE0": 0.03, "DD-RSH-CAM": 0.03, "G₀W₀ on r²SCAN": 0.04}}, "valence edge against a reference at the O atoms, in eV": {"mean": {"r²SCAN": -10.04, "TASK": -10.53, "HSE06": -10.91, "HISS": -11.92, "DD-PBE0": -11.49, "DD-RSH-CAM": -12.38}, "standard_deviation_over_cells": {"r²SCAN": 0.05, "TASK": 0.05, "HSE06": 0.04, "HISS": 0.05, "DD-PBE0": 0.04, "DD-RSH-CAM": 0.04}}, "conduction edge against a reference at the O atoms, in eV": {"mean": {"r²SCAN": -8.83, "TASK": -8.38, "HSE06": -8.54, "HISS": -8.65, "DD-PBE0": -8.2, "DD-RSH-CAM": -8.24}, "standard_deviation_over_cells": {"r²SCAN": 0.02, "TASK": 0.03, "HSE06": 0.03, "HISS": 0.03, "DD-PBE0": 0.03, "DD-RSH-CAM": 0.03}}, "electron's effective mass, in m₀": {"mean": {"r²SCAN": 0.222, "TASK": 0.284, "HSE06": 0.258}, "standard_deviation_over_cells": {"r²SCAN": 0.005, "TASK": 0.006, "HSE06": 0.005}}, "optical permittivity ε∞": {"mean": {"r²SCAN": 4.17, "DD-PBE0": 3.67}, "standard_deviation_over_cells": {"r²SCAN": 0.05, "DD-PBE0": 0.05}}, "ions' part of the static permittivity": {"median": {"r²SCAN": 8.6}, "standard_deviation_over_cells": {"r²SCAN": 0.5}}, "density, in g/cm³": {"mean": {"r²SCAN": 5.7}, "standard_deviation_over_cells": {"r²SCAN": 0.06}}, "mean In–O bond, in Å": {"mean": {"r²SCAN": 2.178}, "standard_deviation_over_cells": {"r²SCAN": 0.016}}, "mean Ga–O bond, in Å": {"mean": {"r²SCAN": 1.863}, "standard_deviation_over_cells": {"r²SCAN": 0.011}}, "mean Zn–O bond, in Å": {"mean": {"r²SCAN": 2.005}, "standard_deviation_over_cells": {"r²SCAN": 0.005}}, "mean number of bonds of In": {"mean": {"r²SCAN": 5.33}, "standard_deviation_over_cells": {"r²SCAN": 0.21}}, "mean number of bonds of Ga": {"mean": {"r²SCAN": 4.1}, "standard_deviation_over_cells": {"r²SCAN": 0.1}}, "mean number of bonds of Zn": {"mean": {"r²SCAN": 4.14}, "standard_deviation_over_cells": {"r²SCAN": 0.03}}, "mean number of bonds of O": {"mean": {"r²SCAN": 3.71}, "standard_deviation_over_cells": {"r²SCAN": 0.03}}}, "ageing_in_r²SCAN": {"trials": 2800, "of_which_lowered_the_cell": 12, "lower_forms_taken": 11, "each_cell's_fall_in_energy_eV": [0.48, 0.1, 0.0, 0.0, 0.0, 0.47], "like_trials_afterwards_at_random_sites": 144, "falls_of_over_0.04_eV_in_those": []}, "note_on_the_runs": "A run of the ageing, or of its test, holds dozens to hundreds of relaxations, of which only the longest gives the steps and atoms below. A figure in a warning there is one run's.", "run_times": ["anneals by molecular dynamics, and relaxations with a learned potential, and not DFT, 7 runs (156 atoms): 93 to 1,214 s each on one shared H100.", "r²SCAN relaxation of the atoms and the volume, in our DFT code, 11 runs (156 atoms): 9 to 16 s each on one H200.", "r²SCAN relaxations that age the cell, in our DFT code, 13 runs (155 to 157 atoms): 71 to 1,224 s each on one H200.", "permittivities by perturbation theory, in r²SCAN and then DD-PBE0, in our DFT code, 6 runs (156 atoms): 131 to 150 s each on one H200.", "single points in r²SCAN, TASK, HSE06, HISS, DD-PBE0, DD-RSH-CAM, with the search for lower states, in our DFT code, 6 runs (156 atoms): 135 to 173 s each on one H200.", "G₀W₀ on r²SCAN, in our DFT code, 6 runs (156 atoms): 32 to 47 s each on one H200.", "effective masses by perturbation theory, in r²SCAN, TASK and HSE06, in our DFT code, 6 runs (156 atoms): 19 to 30 s each on one H200.", "r²SCAN relaxations that test the cell's ageing, in our DFT code, 6 runs (155 atoms): 78 to 96 s each on one H200."]}